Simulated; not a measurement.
{"formula": "K3AgNp2Se6", "space_group": "C2/m", "property": "altermagnetism and spin splitting", "method": {"name": "r²SCAN+rVV10", "program": "dft", "known_error": "Its classing of a given order agreed with a second analysis for all 137 antiferromagnets in our tests, so it is as sure as the calculated order and structure."}, "notes": ["These values belong to the calculated collinear order, which may well not be the real one, and another order would have others.", "In the calculated order, spins are opposed in half of the Np–Np pairs at 4.17 Å and in all at 4.20 Å. The real crystal's pattern can be another.", "The values leave out spin–orbit coupling.", "The remaining notes are on the crystal's structure and ground state.", "A partly filled 5f shell has several states in r²SCAN, and a calculation can end in one that is up to 0.1 eV per atom above the lowest, with another gap and another ranking of the magnetic orders.", "The moments on neptunium are the spins alone, without the orbital moment, which opposes the spin and is usually as large or larger. The real moments on neptunium, and their order, may be quite different, or they may vanish.", "r²SCAN puts the filled 5f levels of neptunium too high and the empty ones too low, so the real gap may be much wider than r²SCAN's.", "r²SCAN+rVV10 can choose the wrong magnetic order, or give one to a crystal that really has none."], "structure": {"cell": {"a": 7.246, "b": 12.546, "c": 7.912, "beta": 107.57}, "sites": [["K", "2a", 0, 0, 0], ["K", "4g", 0, 0.3417, 0], ["Ag", "2d", 0, 0.5, 0.5], ["Np", "4h", 0, 0.1675, 0.5], ["Se", "4i", 0.2217, 0, 0.705], ["Se", "8j", 0.2443, 0.3255, 0.7099]], "relaxed_in": "r²SCAN+rVV10", "starting_structure": "a calculated one from the Alexandria database"}, "values": {"is_altermagnet": false, "largest_spin_moment_within_a_sphere_μB": 3.06}, "ground_state": {"method": "r²SCAN+rVV10", "program": "dft", "energy_above_hull_meV_per_atom": 40, "magnetic_order": "antiferromagnetic"}, "notes_on_the_results": {"notes": ["It isn't an altermagnet, since a translation takes one spin's atoms to the other's, which makes the two spins' bands the same at every k-point. None of the orders that were searched is one."]}}